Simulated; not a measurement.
{"formula": "CaZnGa2Al", "space_group": "I-4m2", "property": "electric field gradients and quadrupole couplings", "method": {"name": "r²SCAN", "program": "dft", "known_error": "In our tests on 74 crystals, 83 quadrupole couplings of various elements lay typically 10% from the measured ones, and within 25% four times in five, though small ones can be far off."}, "notes": ["The gradients are for atoms at rest. Vzz is the tensor's principal value of largest size. A coupling is the size of eQVzz/h, for the isotope's tabulated quadrupole moment Q (Stone, IAEA, INDC(NDS)-0833, 2021)."], "caution": "Some of these results are doubtful; see the notes after them.", "values": {"sites": {"Ca": {"Vzz_1e21_V_per_m2": 0.95, "asymmetry": 0.0, "isotope": "43Ca", "quadrupole_coupling_size_MHz": 0.935, "highest_NQR_line_MHz": 0.2}, "Zn": {"Vzz_1e21_V_per_m2": -2.61, "asymmetry": 0.0, "isotope": "67Zn", "quadrupole_coupling_size_MHz": 7.71, "highest_NQR_line_MHz": 2.31}, "Ga": {"Vzz_1e21_V_per_m2": 1.91, "asymmetry": 0.51, "isotope": "69Ga", "quadrupole_coupling_size_MHz": 7.89, "highest_NQR_line_MHz": 4.11}, "Al": {"Vzz_1e21_V_per_m2": -1.58, "asymmetry": 0.0, "Vzz_axis": "along c", "isotope": "27Al", "quadrupole_coupling_size_MHz": 5.6, "highest_NQR_line_MHz": 1.68}}}, "structure": {"cell": {"a": 4.155, "c": 11.052}, "sites": [["Ca", "2a", 0, 0, 0], ["Zn", "2c", 0, 0.5, 0.25], ["Ga", "4e", 0, 0, 0.3884], ["Al", "2d", 0, 0.5, 0.75]], "relaxed_in": "r²SCAN", "starting_structure": "a calculated one from the Alexandria database"}, "ground_state": {"method": "r²SCAN", "program": "dft", "energy_above_hull_meV_per_atom": 0, "magnetic_order": "none"}, "notes_on_the_results": {"notes": ["By Löwdin's projections, Al's p orbital along the axis of Vzz holds 0.80 electrons, and the two across it 0.76 each on average. These counts move charge from anions to cations, so they compare only between sites with like neighbours, and to about 0.03 electron. In our tests an imbalance of under 0.2 electron followed the gradient poorly.", "At Ca, Zn and Ga, a coarser mesh of k-points may change the gradient by up to a quarter, or by 0.04 × 10²¹ V/m² where it is small."]}, "run_times": {"this_property": ["r²SCAN single point with electric field gradients, 2 runs (5 atoms): 36 s (1,944 k-points) and 68 s (4,000 k-points) on 4 vCPUs (AMD EPYC).", "r²SCAN single point (5 atoms, 864 k-points): 25 s on 4 vCPUs (AMD EPYC).", "Together these used 8.6 vCPU-minutes."]}}